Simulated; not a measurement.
{"formula": "CuGaS2", "space_group": "I-42d", "property": "the optical frequencies, with the atoms that move in each", "method": {"name": "lattice dynamics at Γ, starting from the crystal as relaxed in optB86b-vdW", "program": "VASP 6.6.1", "run_in": "optB86b-vdW", "as_run": ["VASP calculated the vibrations at Γ from displacements in optB86b-vdW, for the relaxed crystal."], "in_general": "The harmonic frequencies at the zone centre of the primitive cell are calculated in the ground state's own method and magnetic order, for a metal or an insulator. They leave out the longitudinal shift, anharmonicity and the rest of the zone, so they can't show that a crystal is stable. Against 15 or more crystals' measurements, r²SCAN's and HSE06's highest frequency was typically 2 or 3% off, more if soft. Our DFT code gives the force constants, or VASP the forces on displaced atoms, from which our own scripts take them. The scripts impose the crystal's symmetry and the acoustic sum rule, and find the modes."}, "notes": ["VASP calculated the vibrations at Γ from displacements in optB86b-vdW, for the relaxed crystal."], "values": {"lowest_optical_vibration_at_Γ_in_cm⁻¹": 77, "highest_vibration_at_Γ_without_the_longitudinal_shift_in_cm⁻¹": 348}, "structure": {"cell": {"a": 5.337, "c": 10.567}, "sites": [["Cu", "4a", 0, 0, 0], ["Ga", "4b", 0, 0, 0.5], ["S", "8d", 0.2475, 0.25, 0.125]], "relaxed_in": "optB86b-vdW", "starting_structure": "a measured one from the Crystallography Open Database"}, "notes_on_the_results": {"notes": ["Optical vibrations at Γ in cm⁻¹, each with the element that has the largest share of its kinetic energy: 77 (×2, 73% Cu), 95 (49% Cu), 103 (73% Cu), 113 (×2, 59% Ga), 167 (×2, 51% Cu), 194 (64% Ga), 255 (72% S), 268 (×2, 77% S), 293 (100% S), 299 (100% S), 319 (×2, 68% S), 332 (100% S), 340 (×2, 81% S), 344 (81% S), 348 (83% S). In a polar crystal these are the transverse frequencies.", "Each element's frequency in cm⁻¹, if one of its atoms moved in every primitive cell, all in step, with the other atoms held, as a root mean square over sites and directions: Cu 134, Ga 195 and S 286. The root mean square of all the frequencies at Γ, with the three acoustic ones as zero, is 234 cm⁻¹."]}, "run_times": {"this_calculation": ["VASP, optB86b-vdW forces in one displaced cell for Γ phonons, 12 runs (8 atoms, 245 k-points): 86 s to 3.7 min each on 16 vCPUs (AMD EPYC), summing to 35 min."]}}